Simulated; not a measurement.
{"conductor": "Ru (hcp)", "boundary": "(10-12)[1-210] symmetric tilt boundary", "disorientation_deg": 85, "guest": "Cl", "series": ["The resistance that guests add to the (10-12)[1-210] symmetric tilt boundary of Ru (hcp)", "The resistance that Cl adds to conductors' grain boundaries"], "method": "Landauer transmission at zero bias between two semi-infinite perfect crystals, from plane-wave PAW DFT in our DFT code, in r²SCAN, PBEsol and LAK (the meta-GGA of Lebeda, Aschebrock and Kümmel), all on one structure. The junction's potential comes from a slab of 62 atoms, with about 15 Å or more of each crystal, k-points that span 38 Å or more, a Gaussian smearing of 0.1 eV and no search for lower electronic states. Each crystal's potential comes from a bulk run of its own. The plane waves fade out smoothly around 450 eV in r²SCAN, 390 eV in PBEsol and 570 eV in LAK. The conductance per area, G, is averaged over the electrons' energies at 300 K, with the atoms at rest, and is summed over 1,054 inequivalent k-points in r²SCAN, which the program refined. With G₁ and G₂ the perfect crystals' ballistic conductances, the specific resistance is 1/G − (1/G₁ + 1/G₂)/2, a formula that takes the arriving electrons' directions to be randomised. 1 fΩ m² is 10⁻¹⁵ Ω m². Those sizes and methods are of the cell with 5.84 guests per nm². The clean boundary has the same cutoffs, in its own repeat.", "structure_found_by": "The clean boundary is flat, ordered and at 0 K. 2,447 trials on interatomic potentials, ranked by the learned potential PET-MAD, proposed its forms. r²SCAN relaxed the best in a periodic bicrystal, whose boundaries are about 13 Å apart, and this is the lowest that ended soundly, or the simplest that ties with it. It was then set between two perfect crystals at r²SCAN's lattice, which were held at the offset of that bicrystal's grains, and r²SCAN relaxed the 19 Å between them again, in a slab with about 7 Å or more of each. At 1.46 guests per nm², a learned potential proposed the guest's sites, r²SCAN relaxed 7 of them, and the lowest sound one was taken. Each denser cell starts from that site in a smaller repeat, with no new search, so it needn't be the lowest form at its coverage, and whether it would form wasn't calculated. Every cell was relaxed as a bicrystal with guests at one of its two boundaries, whose grains could part and slide, and then between perfect crystals as the clean one was. The guests are an ordered array, and not a random one. The dilute guest had no moment over 0.1 μB, so no cell has spin.", "tests": "On 15 ordered grain boundaries in 11 conductors, 25 Å of each crystal in the slab changed the resistance by at most 0.5%. Relaxing a region about 10 Å thicker around each of those boundaries changed its resistance by at most 2%. As a second code, SIESTA with TBtrans repeated 200 of our smaller ordered boundaries in PBEsol, on the same structures and by the same formula. Of those, 95 had a guest, and 183 were drawn at random. It gave no result on 2 more. Our DFT code's whole resistance differed from SIESTA's by a median 1.3%, and by at most 20%. In seven null tests, in which the guest was the host's own atom in a shaken supercell, the resistance came within 1.5% of the clean boundary's, and our margin for a real change is twice that. Without the refined run, what the guests add in the main method moved by a median 0.2% of the clean boundary's resistance, and by at most 3%, in 51 cells of 19 cases. A null test at copper's coherent twin was then 3.6% off, so without that run the margin is 7% at a boundary that reflects under a tenth.", "lab_check": "We found no usable measurement of what a known amount of an impurity adds to a boundary's resistance. On elemental metals' clean boundaries this method missed its lab check, as in earlier studies, since real polycrystals resisted up to several times as much.", "the_dilute_site": {"about": "In r²SCAN, PBEsol and RPBE, on r²SCAN's structures, scaled to each method's lattice, at a fixed length and at 0 K. A negative energy favours the boundary over the guest's lowest site in the bulk. In 20 tests, twice the area moved such an energy by about 0.04 eV on average (3 to 6% of the mean size), and by 0.2 eV at most. The lab check above isn't of these energies.", "sort": "in place of Ru", "distance_from_the_boundary's_plane_A": 0.0, "segregation_energy_eV": {"r²SCAN": -1.04, "PBEsol": -1.09, "RPBE": -0.91}}, "by_coverage": [{"guests_per_nm2": 1.46, "guests'_spacing_along_their_rows_and_between_those_A": [8.3, 8.2], "doubts": ["Some of these results are doubtful; see the notes after them."], "results": {"r²SCAN": {"specific_resistance_fOhm_m2": 0.595, "conductance_per_fOhm_m2": 0.8553, "perfect_crystal's_ballistic_conductance_per_fOhm_m2": 1.74, "percent_of_channels_reflected": 50.9, "program's_estimate_of_the_k_sum's_error_in_the_conductance_percent": 0.9}, "PBEsol": {"specific_resistance_fOhm_m2": 0.594, "conductance_per_fOhm_m2": 0.854, "perfect_crystal's_ballistic_conductance_per_fOhm_m2": 1.73, "percent_of_channels_reflected": 50.7, "program's_estimate_of_the_k_sum's_error_in_the_conductance_percent": 0.9}, "LAK": {"specific_resistance_fOhm_m2": 0.603, "conductance_per_fOhm_m2": 0.8512, "perfect_crystal's_ballistic_conductance_per_fOhm_m2": 1.75, "percent_of_channels_reflected": 51.3, "program's_estimate_of_the_k_sum's_error_in_the_conductance_percent": 0.9}}, "clean_boundary's_specific_resistance_fOhm_m2": {"r²SCAN": 0.544, "PBEsol": 0.544, "LAK": 0.55}, "added_resistance_fOhm_m2": {"r²SCAN": 0.051, "PBEsol": 0.05, "LAK": 0.053}, "added_as_percent_of_the_clean": {"r²SCAN": 9, "PBEsol": 9, "LAK": 10}, "agreement": "All 3 methods with a value have it raise the resistance, by 9% to 10%.", "in_r²SCAN": {"guest's_neighbours_within_1.25_times_its_shortest_bonds_A": {"Ru": [2.28, 2.4, 2.4, 2.4, 2.4, 2.86, 2.86]}, "widening_over_the_clean_boundary_A": -0.01, "grains'_slide_from_the_start_A": 0.0, "largest_change_in_a_distance_under_3.5_A_from_the_start_A": 0.0, "guest's_Bader_charge_e": -0.54}, "notes_on_the_results": {"doubts": ["In r²SCAN and PBEsol and LAK this cell or the clean one lacks the second, refined self-consistent run, so their difference is less sure.", "In the transmission's longer slab r²SCAN leaves a force of 0.13 eV/Å on a relaxed atom."]}}, {"guests_per_nm2": 2.92, "guests'_spacing_along_their_rows_and_between_those_A": [5.4, 6.3], "doubts": ["Some of these results are doubtful; see the notes after them."], "results": {"r²SCAN": {"specific_resistance_fOhm_m2": 0.662, "conductance_per_fOhm_m2": 0.8082, "perfect_crystal's_ballistic_conductance_per_fOhm_m2": 1.74, "percent_of_channels_reflected": 53.5, "program's_estimate_of_the_k_sum's_error_in_the_conductance_percent": 0.9}, "PBEsol": {"specific_resistance_fOhm_m2": 0.663, "conductance_per_fOhm_m2": 0.8059, "perfect_crystal's_ballistic_conductance_per_fOhm_m2": 1.73, "percent_of_channels_reflected": 53.4, "program's_estimate_of_the_k_sum's_error_in_the_conductance_percent": 0.9}, "LAK": {"specific_resistance_fOhm_m2": 0.669, "conductance_per_fOhm_m2": 0.805, "perfect_crystal's_ballistic_conductance_per_fOhm_m2": 1.74, "percent_of_channels_reflected": 53.8, "program's_estimate_of_the_k_sum's_error_in_the_conductance_percent": 0.9}}, "clean_boundary's_specific_resistance_fOhm_m2": {"r²SCAN": 0.544, "PBEsol": 0.544, "LAK": 0.55}, "added_resistance_fOhm_m2": {"r²SCAN": 0.118, "PBEsol": 0.119, "LAK": 0.119}, "added_as_percent_of_the_clean": {"r²SCAN": 22, "PBEsol": 22, "LAK": 22}, "agreement": "All 3 methods with a value have it raise the resistance, by 22%.", "in_r²SCAN": {"guest's_neighbours_within_1.25_times_its_shortest_bonds_A": {"Ru": [2.25, 2.38, 2.38, 2.38, 2.38, 2.76, 2.76]}, "widening_over_the_clean_boundary_A": -0.02, "grains'_slide_from_the_start_A": 0.0, "largest_change_in_a_distance_under_3.5_A_from_the_start_A": 0.14, "guest's_Bader_charge_e": -0.53}, "notes_on_the_results": {"doubts": ["In r²SCAN and PBEsol and LAK this cell or the clean one lacks the second, refined self-consistent run, so their difference is less sure.", "In the transmission's longer slab r²SCAN leaves a force of 0.13 eV/Å on a relaxed atom."]}}, {"guests_per_nm2": 5.84, "guests'_spacing_along_their_rows_and_between_those_A": [2.7, 6.3], "doubts": ["Some of these results are doubtful; see the notes after them."], "results": {"r²SCAN": {"specific_resistance_fOhm_m2": 0.896, "conductance_per_fOhm_m2": 0.6799, "perfect_crystal's_ballistic_conductance_per_fOhm_m2": 1.74, "percent_of_channels_reflected": 60.9, "program's_estimate_of_the_k_sum's_error_in_the_conductance_percent": 0.7}, "PBEsol": {"specific_resistance_fOhm_m2": 0.904, "conductance_per_fOhm_m2": 0.6751, "perfect_crystal's_ballistic_conductance_per_fOhm_m2": 1.73, "percent_of_channels_reflected": 61.0, "program's_estimate_of_the_k_sum's_error_in_the_conductance_percent": 0.7}, "LAK": {"specific_resistance_fOhm_m2": 0.9, "conductance_per_fOhm_m2": 0.679, "perfect_crystal's_ballistic_conductance_per_fOhm_m2": 1.75, "percent_of_channels_reflected": 61.1, "program's_estimate_of_the_k_sum's_error_in_the_conductance_percent": 0.7}}, "clean_boundary's_specific_resistance_fOhm_m2": {"r²SCAN": 0.544, "PBEsol": 0.544, "LAK": 0.55}, "added_resistance_fOhm_m2": {"r²SCAN": 0.352, "PBEsol": 0.359, "LAK": 0.35}, "added_as_percent_of_the_clean": {"r²SCAN": 65, "PBEsol": 66, "LAK": 64}, "agreement": "All 3 methods with a value have it raise the resistance, by 64% to 66%.", "in_r²SCAN": {"guest's_neighbours_within_1.25_times_its_shortest_bonds_A": {"Ru": [2.34, 2.45, 2.45, 2.45, 2.45, 2.94, 2.94, 2.94, 2.94], "Cl": [2.7, 2.7]}, "widening_over_the_clean_boundary_A": 0.02, "grains'_slide_from_the_start_A": 0.0, "largest_change_in_a_distance_under_3.5_A_from_the_start_A": 0.09, "guest's_Bader_charge_e": -0.54}, "notes_on_the_results": {"doubts": ["In r²SCAN and PBEsol and LAK this cell or the clean one lacks the second, refined self-consistent run, so their difference is less sure.", "In the transmission's longer slab r²SCAN leaves a force of 0.12 eV/Å on a relaxed atom."]}}], "the_boundary": {"about": "In r²SCAN, for the clean boundary in the periodic bicrystal. A bond joins atoms within 3.24 Å. An atom is disturbed if its neighbours lie, as a root mean square, over a tenth of the shortest bond from their places in either grain.", "lattice_constants_A": [2.704, 2.704, 4.262], "energy_J_m2": 0.97, "excess_volume_A3_per_A2": 0.09, "repeat's_area_A2": 17.1, "the_boundary's_plane_is": "a mirror", "disturbed_atoms_per_nm2": 11.7, "net_bonds_missing_per_nm2": 0.0, "shortest_distances_A": {"bicrystal": {"Ru–Ru": 2.53}, "bulk": {"Ru–Ru": 2.64}}}, "structure_at_5.84_guests_per_nm2": {"guest's_place_among_the_atoms_between_counted_from_0": 12, "repeat_in_the_plane_A": [[2.7041, 0.0, 0.0], [0.0, 6.3328, 0.0]], "lower_crystal": {"fills_the_heights_below_A": 3.196, "vectors_A": [[-2.7041, 0.0, 0.0], [0.0, -6.3328, 0.0], [1.352, 1.732, 1.5762]], "atoms_A": [["Ru", 0.0, 4.458, 6.086], ["Ru", 1.352, 3.6, 8.188]]}, "atoms_between_A": [["Ru", 0.0, 4.737, 3.458], ["Ru", 1.352, 2.73, 4.507], ["Ru", 1.352, 0.146, 5.029], ["Ru", 0.0, 4.464, 6.081], ["Ru", 0.0, 1.86, 6.615], ["Ru", 1.352, 6.184, 7.67], ["Ru", 1.352, 3.606, 8.151], ["Ru", 0.0, 1.612, 9.264], ["Ru", 0.0, 5.373, 9.794], ["Ru", 1.352, 3.321, 10.724], ["Ru", 1.352, 0.62, 11.345], ["Ru", 0.0, 5.193, 12.707], ["Cl", 0.0, 2.854, 12.707], ["Ru", 1.352, 0.622, 14.068], ["Ru", 1.352, 3.323, 14.69], ["Ru", 0.0, 5.375, 15.619], ["Ru", 0.0, 1.613, 16.149], ["Ru", 1.352, 3.608, 17.262], ["Ru", 1.352, 6.185, 17.743], ["Ru", 0.0, 1.862, 18.798], ["Ru", 0.0, 4.465, 19.332], ["Ru", 1.352, 0.147, 20.384], ["Ru", 1.352, 2.732, 20.906], ["Ru", 0.0, 4.739, 21.955]], "upper_crystal": {"fills_the_heights_above_A": 22.217, "vectors_A": [[2.7041, 0.0, 0.0], [0.0, 6.3328, 0.0], [-1.352, -1.732, 1.5762]], "atoms_A": [["Ru", 0.0, 1.87, 18.802], ["Ru", -1.352, 2.727, 20.903]]}}, "run_times": ["r²SCAN relaxation between two leads, in our DFT code, 2 runs (42 atoms): 48 to 104 s each on 16 vCPUs (AMD EPYC).", "r²SCAN relaxation of a bicrystal and its third vector, in our DFT code, 2 runs (128 atoms): 11 to 13 s each on one H200.", "r²SCAN relaxation between two leads, in our DFT code, 2 runs (84 to 168 atoms): 18 to 20 s each on one H200.", "r²SCAN transmission in our DFT code, 2 runs (124 to 248 atoms): 4,580 to 10,431 s each on 32 vCPUs (Intel Xeon).", "PBEsol transmission in our DFT code, 2 runs (124 to 248 atoms): 3,391 to 3,526 s each on 32 vCPUs (AMD EPYC, Intel Xeon).", "LAK transmission in our DFT code, in which at least one calculation stopped for want of memory (248 atoms): 2,249 s on 32 vCPUs (Intel Xeon).", "LAK transmission in our DFT code (248 atoms): 311 s on one H100.", "r²SCAN transmission in our DFT code, 2 runs (62 atoms): 333 to 806 s each on 16 vCPUs (AMD EPYC).", "PBEsol transmission in our DFT code, 2 runs (62 atoms): 376 to 767 s each on 16 vCPUs (AMD EPYC).", "LAK transmission in our DFT code, 2 runs (62 atoms): 379 to 1,330 s each on 16 vCPUs (AMD EPYC).", "r²SCAN relaxation of a bicrystal and its third vector, in our DFT code, 4 runs (32 to 64 atoms): 30 to 116 s each on 16 vCPUs (AMD EPYC).", "LAK transmission in our DFT code (124 atoms): 3,828 s on 32 vCPUs (Intel Xeon)."]}